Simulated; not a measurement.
{"material": "amorphous Sb₅₁Ge₁₂Se₃₇", "family": "selector and phase-change alloys", "design": {"base": "Sb", "second": "Se", "second_percent": 37, "third": "Ge", "third_percent": 12, "fourth": null, "fourth_percent": 0}, "nominal_atomic_percent": {"Ge": 12.0, "Sb": 51.0, "Se": 37.0}, "method": "One cell of this glass, which learned potentials quenched from the melt and DFT then relaxed. One cell's values scatter about the glass's. The melts were cooled under a load, which was chosen to bring six trial glasses near their measured densities. So fast a quench leaves more disorder than a real glass has, and the composition may really crystallise or unmix. VASP then calculated the cells in r²SCAN+rVV10 at one k-point, without spin. A cell counts as relaxed if no force is over 0.15 eV/Å. A learned potential proposes how the ions follow a strain or a field, and directions in which it slides are pinned. That can leave one cell's modulus a fifth too high. The moduli are Voigt's averages, an upper bound. Neighbours are counted within 0.4 Å of the sum of their covalent radii but not across four-membered rings, and their means are over the atoms. The mean bond length averages each kind of bond's median. The formation energy is from the elements' crystals and molecules, whose runs had their own cutoff and k-meshes, with no correction. The electrons' responses are plain r²SCAN's. The spectrum is of independent electrons on a finer mesh, with the empty bands raised by HSE06's shift. Tauc's line is fitted where α is 100,000 to 400,000 per cm. The index is at 1550 nm, from that spectrum alone. The index leaves out the defects' absorption, below the Tauc gap or under 0.25 eV in r²SCAN. A nearly gapless cell's index can be a fifth from the others'.", "check_against_measurements": {"summary": "Against measurements on chalcogenide films and glasses, this method's mean error, and its root-mean-square error in a change, were: density 3% low and 4% (32 cases, and 1 with no value); Young's modulus 14% low and 20% (32 cases); index 7% high and 11% (18 cases); dielectric constant κ 4% high and 24% (8 cases, and 2 with no value); Tauc gap 22% low and 29% (27 cases). Over amorphous materials of all sorts, they were 1% high and 2% for 50 bond lengths, and 1% high and 13% for 53 coordination numbers. Between like materials the Tauc gap did no better than predicting no change. There were too few cases to judge dielectric constant κ. No formation energy or thermal conductivity was compared.", "properties": {"density": {"bar": "met", "least_change_taken_as_resolved": "10%"}, "Young's modulus": {"bar": "missed, with an error in a change of 20%, against a bar of 13% and 44% for predicting no change", "least_change_taken_as_resolved": "22%"}, "refractive index": {"bar": "missed, with an error in a change of 11%, against a bar of 3.5% and 22% for predicting no change", "least_change_taken_as_resolved": "13%"}, "mean bond length": {"bar": "missed, with an error in a change of 2.7% among films, against a bar of 2% and 22% for predicting no change", "least_change_taken_as_resolved": "4%"}, "mean coordination number": {"bar": "missed, with an error in a change of 13% (15% among films), against a bar of 10% and 69% for predicting no change", "least_change_taken_as_resolved": "17%"}}, "failed": {"Tauc gap, between like materials": "an error in a change of 29%, against a bar of 9% and 24% for predicting no change"}}, "atoms_in_the_cell": {"Ge": 12, "Sb": 50, "Se": 36}, "density_g_per_cm3": 5.526, "youngs_modulus_gpa": 27.803, "mean_coordination": 2.857, "mean_bond_length_angstrom": 2.696, "formation_energy_ev_per_atom": -0.043, "bulk_modulus_gpa": 20.884, "shear_modulus_gpa": 10.877, "failures": [], "structure_from_the_learned_potential": {"cubic_cell_side_angstrom": 14.221, "positions_angstrom": {"Ge": [[12.074, 6.857, 10.539], [9.668, 11.104, 5.833], [6.192, 3.425, 5.655], [0.027, 14.041, 0.364], [9.109, 3.638, 7.991], [10.826, 8.137, 6.622], [3.104, 1.978, 13.784], [4.908, 11.859, 7.751], [5.481, 3.923, 1.969], [5.005, 12.861, 12.007], [8.532, 13.227, 13.021], [3.86, 7.936, 13.755]], "Sb": [[5.115, 7.554, 9.725], [2.393, 5.596, 12.973], [3.172, 0.505, 6.143], [4.133, 2.366, 11.33], [11.721, 4.066, 13.184], [0.992, 12.179, 10.914], [13.296, 6.751, 4.176], [5.616, 4.792, 9.085], [6.433, 6.423, 1.468], [11.729, 0.74, 11.857], [1.35, 2.556, 3.476], [10.527, 5.665, 2.122], [3.439, 9.395, 1.79], [11.189, 2.814, 2.242], [11.406, 8.465, 14.193], [11.432, 10.177, 3.036], [13.634, 8.083, 12.324], [8.216, 6.127, 3.731], [12.789, 12.546, 7.926], [6.003, 11.084, 2.292], [3.742, 0.327, 1.554], [9.742, 11.998, 1.474], [5.966, 13.154, 0.264], [7.598, 10.202, 12.725], [0.693, 7.929, 1.973], [7.739, 3.382, 12.638], [1.5, 6.264, 5.702], [10.807, 4.394, 6.013], [10.152, 1.833, 4.813], [13.962, 5.928, 14.153], [5.512, 10.334, 5.653], [13.513, 10.26, 1.028], [10.363, 9.905, 11.939], [1.525, 3.476, 10.91], [6.949, 8.833, 7.77], [2.778, 10.916, 9.023], [1.418, 3.471, 6.226], [0.685, 8.778, 8.272], [4.781, 7.603, 3.538], [4.728, 10.397, 11.033], [12.504, 0.82, 6.185], [8.205, 9.586, 1.208], [7.835, 13.326, 3.215], [2.168, 7.337, 10.388], [0.12, 0.033, 4.135], [1.634, 11.131, 4.642], [9.382, 5.657, 13.679], [6.316, 7.519, 12.478], [13.085, 3.278, 7.505], [8.662, 14.035, 9.085]], "Se": [[9.861, 7.773, 10.568], [12.8, 12.86, 13.092], [7.731, 3.542, 3.828], [7.31, 2.186, 7.341], [4.669, 1.971, 4.54], [9.759, 1.113, 13.568], [5.44, 4.696, 12.105], [12.674, 0.008, 2.151], [3.083, 9.261, 5.804], [3.147, 4.089, 0.8], [5.514, 5.52, 6.44], [0.621, 1.933, 13.709], [11.989, 4.485, 10.663], [4.973, 14.211, 7.95], [8.944, 9.165, 4.735], [12.925, 9.049, 5.442], [3.696, 12.753, 4.422], [10.164, 1.925, 9.345], [6.826, 11.129, 9.09], [2.299, 5.05, 9.012], [1.901, 12.728, 0.982], [10.477, 12.935, 10.601], [10.295, 10.254, 7.929], [6.912, 0.088, 11.223], [2.598, 9.565, 12.45], [13.421, 10.351, 9.778], [1.038, 12.328, 6.923], [13.487, 3.938, 2.767], [3.0, 14.028, 11.609], [6.71, 2.343, 0.543], [14.138, 14.143, 9.559], [12.838, 6.957, 8.282], [8.204, 5.278, 9.44], [2.904, 5.78, 3.569], [11.552, 12.162, 4.797], [7.908, 12.698, 5.772]]}}, "structure_relaxed_by_dft": {"cubic_cell_side_angstrom": 14.335, "positions_angstrom": {"Ge": [[12.077, 6.957, 10.454], [9.59, 11.171, 5.658], [6.189, 3.387, 5.731], [0.063, 14.136, 0.415], [9.174, 3.591, 8.043], [11.169, 8.121, 6.619], [3.073, 1.989, 13.902], [4.999, 11.959, 7.787], [5.373, 3.921, 2.017], [4.904, 12.976, 12.145], [8.548, 13.342, 13.002], [3.88, 7.954, 14.005]], "Sb": [[5.211, 7.659, 9.774], [2.345, 5.668, 13.038], [3.176, 0.432, 6.282], [4.163, 2.424, 11.472], [11.89, 4.041, 13.047], [0.8, 12.31, 11.177], [13.592, 7.057, 4.19], [5.698, 4.84, 9.18], [6.38, 6.439, 1.553], [11.746, 0.751, 11.962], [1.254, 2.596, 3.379], [10.516, 5.554, 2.11], [3.346, 9.63, 2.083], [11.253, 2.72, 2.264], [11.538, 8.545, 14.245], [11.512, 10.201, 3.003], [13.652, 8.073, 12.342], [8.239, 6.046, 3.771], [13.047, 12.577, 8.034], [6.046, 11.221, 2.163], [3.734, 0.333, 1.58], [9.828, 11.986, 1.347], [5.972, 13.372, 0.246], [7.634, 10.234, 12.714], [0.816, 8.032, 1.9], [7.804, 3.33, 12.763], [1.621, 6.363, 5.765], [10.92, 4.312, 6.067], [10.275, 1.753, 4.879], [13.989, 5.88, 14.155], [6.026, 10.448, 5.681], [13.636, 10.335, 1.061], [10.463, 10.048, 12.042], [1.576, 3.599, 11.048], [7.434, 9.151, 8.045], [2.8, 11.37, 9.227], [1.415, 3.519, 6.111], [1.189, 9.234, 8.278], [4.868, 7.762, 3.647], [4.615, 10.452, 11.264], [12.676, 0.76, 6.187], [8.209, 9.62, 1.094], [7.908, 13.383, 3.032], [2.326, 7.407, 10.325], [0.278, 14.327, 4.21], [2.157, 10.879, 4.566], [9.498, 5.584, 13.733], [6.293, 7.594, 12.529], [13.266, 3.236, 7.476], [8.605, 14.109, 9.219]], "Se": [[9.892, 7.924, 10.638], [12.88, 12.984, 13.275], [7.756, 3.482, 3.912], [7.322, 2.173, 7.44], [4.669, 1.9, 4.635], [9.789, 1.089, 13.682], [5.512, 4.684, 12.211], [12.876, 14.244, 2.245], [3.399, 9.241, 6.195], [3.089, 4.154, 0.781], [5.555, 5.498, 6.516], [0.593, 1.971, 13.967], [11.931, 4.585, 10.526], [4.935, 0.013, 8.151], [8.7, 9.377, 4.454], [13.14, 9.305, 5.468], [3.963, 12.798, 4.608], [10.221, 1.82, 9.338], [6.811, 11.316, 9.376], [2.316, 5.098, 9.03], [1.963, 12.805, 0.994], [10.397, 13.015, 10.762], [10.076, 10.303, 7.828], [6.866, 0.174, 11.328], [2.577, 9.636, 12.73], [13.553, 10.432, 9.833], [1.016, 12.396, 6.894], [13.421, 3.976, 3.02], [2.877, 14.173, 11.836], [6.672, 2.401, 0.587], [14.127, 14.281, 9.781], [12.885, 7.11, 8.213], [8.307, 5.241, 9.531], [3.069, 5.866, 3.677], [11.488, 12.237, 4.739], [7.838, 12.801, 5.712]]}}, "run_times": ["melt and quench on a learned NEP in LAMMPS, and an anneal on PET-MAD-S 1.6, 6 runs (98 to 102 atoms): 891 to 1,330 s each on 4 vCPUs (AMD EPYC).", "r²SCAN+rVV10 relaxation in VASP, 6 runs (98 to 102 atoms): 448 to 1,198 s each on 16 vCPUs (AMD EPYC, Intel Xeon).", "r²SCAN response to a field in VASP, 2 runs (98 to 102 atoms): 2,824 to 4,883 s each on 16 vCPUs (AMD EPYC).", "r²SCAN+rVV10 force constants in VASP (98 atoms): 508 s on 16 vCPUs (Intel Xeon).", "r²SCAN+rVV10 elastic constants in VASP, 6 runs (98 to 102 atoms): 955 to 1,389 s each on 16 vCPUs (AMD EPYC, Intel Xeon).", "HSE06 levels in VASP, 4 runs (98 to 102 atoms): 151 to 291 s each on 16 vCPUs (AMD EPYC, Intel Xeon).", "r²SCAN optical spectrum in VASP, 4 runs (98 to 102 atoms): 390 to 715 s each on 16 vCPUs (AMD EPYC, Intel Xeon).", "r²SCAN response to a field in VASP, with no result, 2 runs: 47 to 8,521 s each on 16 vCPUs (AMD EPYC, Intel Xeon)."]}